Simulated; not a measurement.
{"formula": "K4U3PuO12", "space_group": "Im-3m", "property": "effective masses", "method": {"name": "r²SCAN+U without spin–orbit coupling or phonons, as the bare bands' conductivity masses, averaged over each edge's carriers at 300 K", "program": "The DFT code and BoltzTraP2 26.3.1"}, "notes": ["The distance to the next band is the least at one k-point, among the states within 0.1 eV of the edge.", "The moments are held in their order, which a real crystal may have lost at 300 K. Another order, even of nearly the same energy, can halve or double a heavy mass.", "Values are capped at 50 mₑ. A heavier mass is only rough, and the interpolation's noise can make it far too light.", "The calculated cell is nearly 8 copies of a smaller one. That folds the bands, so the next band can be the same one, brought from another wavevector.", "These masses can depend strongly on the U, and with the same U two codes differed by a quarter in one of our tests. Real carriers in such a crystal may hop as small polarons, which are left out.", "In reality an actinide's 5f bands are much changed by spin–orbit coupling and by correlation, which are left out, so the figures for any edge that is made of them are only a rough guide.", "The remaining notes are on the crystal's structure and ground state.", "A partly filled 5f shell has several states in r²SCAN, and a calculation can end in one that is up to 0.1 eV per atom above the lowest, with another gap and another ranking of the magnetic orders.", "The ground state's moments on uranium and plutonium are the spins alone, without the orbital moments that spin–orbit coupling brings. The real moments on uranium and plutonium, and their order, may be quite different, or they may vanish.", "r²SCAN puts the filled 5f levels of plutonium too high and the empty ones too low, so the real gap may be much wider than r²SCAN's, as it was by 1.5 to 2 eV in our tests of three dioxides.", "r²SCAN+U can choose the wrong magnetic order, or give one to a crystal that really has none."], "caution": "Some of these results are doubtful; see the notes after them.", "structure": {"cell": {"a": 8.591}, "sites": [["K", "8c", 0.25, 0.25, 0.25], ["U", "6b", 0, 0.5, 0.5], ["Pu", "2a", 0, 0, 0], ["O", "12d", 0.25, 0, 0.5], ["O", "12e", 0.2492, 0, 0]], "relaxed_in": "r²SCAN+U (U = 1 eV on uranium)", "starting_structure": "a calculated one from the Alexandria database"}, "values": {"electron_mass_mₑ": "over 50", "electron_density_of_states_mass_mₑ": 25, "effective_density_of_conduction_states_at_300_K_per_cm3": 3.1e+21, "distance_to_the_next_conduction_band_of_its_spin_eV": 0.4, "hole_mass_mₑ": "over 50", "hole_density_of_states_mass_mₑ": 48, "effective_density_of_valence_states_at_300_K_per_cm3": 8.2e+21, "distance_to_the_next_valence_band_of_its_spin_eV": 0.0}, "ground_state": {"method": "r²SCAN+U", "program": "dft", "energy_above_hull_meV_per_atom": 26, "magnetic_order": "antiferromagnetic"}, "notes_on_the_results": {"notes": ["Electrons: over 100000 mₑ in all directions. Their density-of-states mass, with all bands and valleys, is 24.7 mₑ. At the edge's own wavevector, the next band of its spin lies 0.40 eV higher. Among the states within 0.1 eV of the edge, that vertical distance is no smaller.", "Holes: 3800 mₑ in all directions. Their density-of-states mass, with all bands and valleys, is 47.5 mₑ. Two bands of one spin meet at the edge, to within 5 meV.", "The gap of these bands, 0.85 eV, is well under HSE06's, 2.20, so their edges may be other states than the real ones, or have other shapes.", "The interpolation failed our checks on a uniform k-mesh of 125 points, so these masses are from one of 256, with any finer points near the band edges.", "A check of the slopes at some points suggests that the interpolation makes the electrons about 11% too light.", "The remaining notes are on the crystal's structure and ground state.", "The ground state's band edges weren't searched for again with spin–orbit coupling, so its gap with that may be too wide."], "on_the_method": {"known_error": "We have no test on magnets or on bands as narrow as its electrons' and holes', whose masses depend strongly on the functional and the U, and whose real carriers often hop as small polarons."}}, "run_times": {"this_property": ["r²SCAN+U single point with band energies, 12 runs (40 atoms, 54 k-points, spin-polarised): from 26 s (bands at 19 k-points) to 5.2 min (bands at 160 k-points) on 16 vCPUs, summing to 36 min.", "BoltzTraP2, band interpolation and Boltzmann transport, 2 runs (40 atoms, 10 bands): 3 s (10 irreducible k-points) and 3 s (19 irreducible k-points) on 4 vCPUs (Intel Xeon).", "Together these used 9.6 vCPU-hours."]}}